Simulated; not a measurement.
{"formula": "Fe3Ga", "space_group": "Pm-3m", "property": "dilute substitutional solute", "of": {"solute": "Si"}, "method": {"name": "r²SCAN supercell, relaxed in a fixed cell and corrected for its strain", "program": "dft", "known_error": "In pure non-magnetic metals, plain r²SCAN missed 22 measured heats of solution by 0.13 eV on average and up to 0.5, 32 changes of volume by 0.6 Å³ and up to 3.8, with transition metals' the worst, and 18 bindings with a vacancy by 0.07 eV and up to 0.2, and all three heats at saturation were 0.3 to 0.7 eV too high; no compound was checked; no magnet was checked in this functional."}, "notes": ["One atom of Si took the place of one of Ga or Fe in a ferromagnetic supercell of 64 atoms that repeats every 10.3 Å, and the atoms were relaxed in the fixed cell. Each of two unlike sites was calculated.", "The remaining notes are on the crystal's structure and ground state.", "r²SCAN can give a metal moments that are too large, or that the real one lacks, and can choose the wrong order."], "structure": {"cell": {"a": 3.642}, "sites": [["Fe", "3c", 0, 0.5, 0.5], ["Ga", "1a", 0, 0, 0]], "relaxed_in": "r²SCAN", "starting_structure": "a measured one from the Crystallography Open Database"}, "values": {"replaces": "Ga", "heat_of_solution_from_its_element_eV": -0.84, "chemical_potential_of_the_replaced_atom_for_that_heat_from_its_element_eV": -0.46, "heat_of_solution_at_saturation_eV": -0.02, "change_of_volume_Å3_per_solute_atom": -2.7, "solute_moment_μB": -0.2}, "ground_state": {"method": "r²SCAN", "program": "dft", "energy_above_hull_meV_per_atom": 0, "magnetic_order": "ferromagnetic"}, "notes_on_the_results": {"notes": ["Its heat of solution on Ga is −0.84 eV, counted from Si (space group Fd-3m), so dissolving it gives off heat. That is for the growth of the host that favours the solute most, with a chemical potential, counted from the element at 0 K, of −0.46 eV for Ga, in equilibrium with solid Fe₅Ga (structure by analogy). The heat would be 0.29 eV on Fe, in the growth that favours each. So those differences needn't be site preferences. The Si prefers the site of Ga to that of Fe by 1.25 eV where the host is grown poorest in Ga, and the site of Ga to that of Fe by 0.77 eV where it is poorest in Fe. At saturation the heat on Ga is −0.02 eV, with chemical potentials, counted from the elements at 0 K, of −0.46 eV for Si and −0.09 eV for Ga, in equilibrium with solid Fe₃Si from our own calculations. That heat depends on how stable solid Fe₃Si really is, for which only a predicted structure was used. With little or no cost even then, it may dissolve far beyond the dilute limit, or form a compound that isn't listed.", "With the Si on Ga, relaxing moves the nearest atoms: 12 Fe by 0.02 Å inwards. The Si stays on the site, and as nearest neighbours has 12 Fe at 2.55 Å. By the cell's stress and the host's bulk modulus, each atom of Si would shrink the crystal by 2.7 Å³, or 23% of a mean atom's volume. The Si has a moment of 0.19 μB, against the host's. It changes the crystal's net moment by −0.11 μB.", "On Fe the Si would change the volume by +1.5 Å³, has next to no moment, and has 8 Fe at 2.54 Å and 4 Ga at 2.64 Å.", "No site between the atoms was calculated. Each cell was relaxed again after the Si had been pushed 0.3 Å off its place, so that no symmetry could hold it. That gained no more than 0.02 eV. A lower form may still have been missed. Zero-point motion and the entropy of vibrations are left out."]}, "run_times": {"this_property": ["Choice of a supercell: 3 s on 16 vCPUs (AMD EPYC).", "r²SCAN single point, 3 runs (4 atoms, 3,456 k-points, spin-polarised): 10 to 12 s each on 4 vCPUs (AMD EPYC), summing to 34 s.", "r²SCAN single point, 2 runs (64 atoms, 6×6×6 k-mesh, spin-polarised): 1.7 to 2.6 min each on 16 vCPUs (AMD EPYC).", "r²SCAN relaxation in a fixed cell, 6 runs (64 atoms, 3×3×3 k-mesh, spin-polarised): from 32 s (3 steps) to 4.8 min (5 steps) on 16 vCPUs (AMD EPYC), summing to 13 min.", "Together these used 4.7 vCPU-hours.", "Its runs, timed or not, include those on the perfect crystal, but not any shared ones behind its elements' energies and its competing phases."]}}